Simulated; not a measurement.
{"formula": "HoP5", "space_group": "P2_1/m", "property": "Seebeck coefficient against doping and temperature", "of": {"carriers": "electrons"}, "method": {"name": "Boltzmann equation at a constant relaxation time, on HSE06's bands without spin–orbit coupling, as our own script fitted them to its levels and r²SCAN's", "program": "Our DFT code and BoltzTraP2 26.3.1", "known_error": "In our tests on 16 doped crystals with gaps under 1 eV in r²SCAN, it missed 66 measured coefficients by 20 μV/K in the median, and nine in ten by under 70. Those tests were with spin–orbit coupling."}, "notes": ["BoltzTraP2 interpolated the bands from 281 k-points that symmetry leaves distinct, and misses further points near the edges by about 1 meV.", "The undoped values hang on the gap, and the coefficient above all on the assumption that electrons and holes have the same relaxation time. At 300 and 600 K they hold only for a perfect crystal, since a real one's defects can outnumber so few carriers. At 300 K the coefficient can be tens of μV/K off, since the sums count no state over 18 kT from the Fermi level.", "Each mass is that of one parabolic band with as many electrons and the same conductivity or Seebeck coefficient. Those are of the electrons alone, and count the undoped crystal's own among them.", "The values without an axis are for grains of all orientations side by side. In so low a symmetry the axes are the conductivity's principal ones, which are found anew at each doping and temperature.", "While one sign of carrier conducts, the coefficient depends on how the relaxation time changes with energy, and not on its length. The second set of values has scattering in proportion to the density of states, which in doped crystals missed measurements by more, nearly always falling short, and sometimes had the wrong sign.", "The highest power factor is sought among the dopings of 10¹⁷ to 10²¹ per cm³ that give the coefficient the carriers' own sign, and leave the Fermi level within 0.5 eV of the gap.", "Doping only moves the Fermi level in the static crystal's bands, which is crude at 10²¹ per cm³. Phonon drag and polarons are left out, and whether the crystal can be so doped or so heated isn't calculated.", "The remaining notes are on the crystal's structure and ground state.", "Ho is calculated as trivalent, with its 4f electrons held in the core, so their moment and levels are left out. Its PAW file is pslibrary's, regenerated with an added f projector that was set by agreement with VASP."], "caution": "Some of these results are doubtful; see the notes after them.", "structure": {"cell": {"a": 4.945, "b": 9.382, "c": 5.342, "beta": 102.37}, "sites": [["Ho", "2e", 0.0028, 0.25, 0.3474], ["P", "2e", 0.278, 0.25, 0.893], ["P", "4f", 0.2866, 0.5289, 0.4037], ["P", "4f", 0.3842, 0.5924, 0.0445]], "relaxed_in": "r²SCAN", "starting_structure": "a calculated one from the Materials Project"}, "values": {"net_doping_per_cm3": [1e+18, 1e+19, 1e+20, 1e+21], "seebeck_coefficient_microvolt_per_K": {"300 K": [-428, -232, -72, null], "600 K": [-504, -311, -131, null], "900 K": [-322, -356, -178, null]}, "seebeck_coefficient_with_scattering_by_density_of_states_microvolt_per_K": {"300 K": [-398, -205, -50, null], "600 K": [-470, -275, -95, null], "900 K": [-378, -313, -129, null]}, "seebeck_coefficient_by_axis_microvolt_per_K": {"best conducting": {"300 K": [-426, -231, -71, null], "600 K": [-504, -310, -131, null], "900 K": [-342, -357, -178, null]}, "second": {"300 K": [-423, -228, -67, null], "600 K": [-496, -302, -121, null], "900 K": [-387, -344, -162, null]}, "third": {"300 K": [-445, -249, -82, null], "600 K": [-520, -331, -148, null], "900 K": [-190, -372, -199, null]}}, "conductivity_over_relaxation_time_1e18_per_ohm_m_s": {"300 K": [0.061, 0.61, 6.1, null], "600 K": [0.061, 0.61, 6.0, null], "900 K": [0.12, 0.61, 5.9, null]}, "conductivity_over_relaxation_time_by_axis_1e18_per_ohm_m_s": {"best conducting": {"300 K": [0.091, 0.91, 8.9, null], "600 K": [0.09, 0.89, 8.7, null], "900 K": [0.18, 0.89, 8.6, null]}, "second": {"300 K": [0.065, 0.65, 6.0, null], "600 K": [0.062, 0.61, 5.7, null], "900 K": [0.11, 0.58, 5.4, null]}, "third": {"300 K": [0.027, 0.28, 3.4, null], "600 K": [0.032, 0.32, 3.5, null], "900 K": [0.084, 0.35, 3.6, null]}}, "undoped_seebeck_coefficient_microvolt_per_K": {"300 K": -258, "600 K": -200, "900 K": -184}, "undoped_seebeck_coefficient_with_scattering_by_density_of_states_microvolt_per_K": {"300 K": -360, "600 K": -348, "900 K": -318}, "undoped_seebeck_coefficient_by_axis_microvolt_per_K": {"best conducting": {"300 K": -353, "600 K": -240, "900 K": -206}, "second": {"300 K": -596, "600 K": -396, "900 K": -326}, "third": {"300 K": 356, "600 K": 104, "900 K": 9}}, "undoped_conductivity_over_relaxation_time_1e18_per_ohm_m_s": {"300 K": 3.4e-06, "600 K": 0.0061, "900 K": 0.099}, "undoped_conductivity_over_relaxation_time_by_axis_1e18_per_ohm_m_s": {"best conducting": {"300 K": 4.5e-06, "600 K": 0.0084, "900 K": 0.14}, "second": {"300 K": 3.1e-06, "600 K": 0.0054, "900 K": 0.083}, "third": {"300 K": 2.4e-06, "600 K": 0.0046, "900 K": 0.076}}, "undoped_carriers_of_each_sign_per_cm3": {"300 K": 34000000000000.0, "600 K": 6.5e+16, "900 K": 1.2e+18}, "fermi_level_above_the_conduction_band_bottom_eV": {"300 K": [-0.07, 0.0, 0.13, null], "600 K": [-0.18, -0.06, 0.11, null], "900 K": [-0.28, -0.14, 0.08, null]}, "conductivity_mass_in_electron_masses": {"300 K": [0.46, 0.46, 0.46, null], "600 K": [0.46, 0.46, 0.47, null], "900 K": [0.47, 0.47, 0.48, null]}, "seebeck_mass_in_electron_masses": {"300 K": [0.6, 0.59, 0.53, null], "600 K": [0.56, 0.56, 0.55, null], "900 K": [0.56, 0.56, 0.57, null]}, "highest_power_factor_over_relaxation_time_1e10_W_per_m_K2_s": {"300 K": 3.9, "600 K": 10, "900 K": 20}, "doping_at_that_power_factor_per_cm3": {"300 K": 3e+19, "600 K": 1e+20, "900 K": 3e+20}, "seebeck_coefficient_at_that_power_factor_microvolt_per_K": {"300 K": -145, "600 K": -134, "900 K": -109}, "gap_of_these_bands_eV": 0.67}, "ground_state": {"method": "r²SCAN", "program": "our DFT code", "energy_above_hull_meV_per_atom": 0, "magnetic_order_without_4f_moments": "none"}, "notes_on_the_results": {"notes": ["The bands are r²SCAN's, corrected by a fit to HSE06's own levels at 64 k-points. Near the edges the fit misses a point that is left out of it by about 2 meV, on average.", "The bands have a gap of 0.67 eV, against a gap of 0.31 eV in r²SCAN. The 4f electrons of Ho are held in the core. That leaves out their moments, which would scatter the carriers, and their levels, which may lie in the gap and trap them.", "Within 0.3 eV of their bottom, the conduction bands have minima at the zone-boundary point k = (0, 0, 0.5) (one valley). Here k is in the reciprocal axes of the conventional cell. Valleys with a barrier of under 15 meV between them count as one.", "These bands leave out spin–orbit coupling, which our DFT code can't give with the PAW files that we made to hold 4f in the core. It would change the coefficient wherever it splits or moves a band's edge. In VASP's r²SCAN, the bands have a gap of 0.31 eV with it, and a gap of 0.32 eV without.", "The undoped crystal's own electrons and holes change the coefficient by 10 μV/K or more up to 10¹⁸ per cm³ at 900 K, and the second set's often at heavier doping and lower temperature too. Those values hang on the gap, and on giving electrons and holes the same relaxation time.", "A null Seebeck coefficient at one doping is where the Fermi level would lie over 0.5 eV beyond the gap, which wasn't calculated.", "The remaining notes are on the crystal's structure and ground state.", "In r²SCAN, a gap as narrow as this crystal's is often half the real one, or less."]}, "run_times": {"this_property": ["Our DFT code, r²SCAN single point with band energies, 3 runs (12 atoms, 90 k-points): from 6 s (bands at 58 k-points) to 9 s (bands at 177 k-points) on 16 vCPUs (AMD EPYC), summing to 22 s.", "Our DFT code, r²SCAN single point with band energies, 2 runs (12 atoms, 90 k-points): 9 s (bands at 4 k-points) and 11 s (bands at 16 k-points) on 4 vCPUs (AMD EPYC).", "Gaussian-process model of a hybrid's correction to the bands, 3 runs: 1 s each on 4 vCPUs (Intel Xeon), summing to 3 s.", "Our DFT code, HSE06 single point with band energies, 2 runs (12 atoms, 32 k-points, light settings): 2.7 min (bands at 20 k-points) and 5.4 min (bands at 28 k-points) on 16 vCPUs.", "BoltzTraP2, band interpolation and Boltzmann transport (12 atoms, 7 bands, 281 irreducible k-points): 4 s on 4 vCPUs (Intel Xeon).", "BoltzTraP2, band interpolation and search for valleys (12 atoms, 7 bands, 281 irreducible k-points): 3 s on 4 vCPUs (Intel Xeon).", "Together these used 2.3 vCPU-hours."]}}